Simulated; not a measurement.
{"formula": "CuNb2Te4", "space_group": "P3m1", "property": "electric field gradients and quadrupole couplings", "method": {"name": "r²SCAN+rVV10", "program": "dft", "known_error": "In our tests on 74 crystals, 83 quadrupole couplings of various elements lay typically 10% from the measured ones, and within 25% four times in five, though small ones can be far off."}, "notes": ["The gradients are for atoms at rest. Vzz is the tensor's principal value of largest size. A coupling is the size of eQVzz/h, for the isotope's tabulated quadrupole moment Q (Stone, IAEA, INDC(NDS)-0833, 2021). A site's number counts its element's sites in the structure's order.", "Spin–orbit coupling is left out, which can move the gradients at and beside Te. In our tests it moved some heavy elements' by next to nothing, and Bi's in Bi₂Se₃ by over half."], "values": {"sites": {"Cu": {"Vzz_1e21_V_per_m2": -2.71, "asymmetry": 0.0, "Vzz_axis": "along c (towards a neighbouring Te)", "isotope": "63Cu", "quadrupole_coupling_size_MHz": 14.4, "highest_NQR_line_MHz": 7.22}, "Nb1": {"Vzz_1e21_V_per_m2": -3.44, "asymmetry": 0.0, "isotope": "93Nb", "quadrupole_coupling_size_MHz": 26.6, "highest_NQR_line_MHz": 4.44}, "Nb2": {"Vzz_1e21_V_per_m2": -6.78, "asymmetry": 0.0, "isotope": "93Nb", "quadrupole_coupling_size_MHz": 52.4, "highest_NQR_line_MHz": 8.74}, "Te1": {"Vzz_1e21_V_per_m2": -8.14, "asymmetry": 0.0}, "Te2": {"Vzz_1e21_V_per_m2": 2.06, "asymmetry": 0.0}, "Te3": {"Vzz_1e21_V_per_m2": -3.83, "asymmetry": 0.0}, "Te4": {"Vzz_1e21_V_per_m2": -12.6, "asymmetry": 0.0}}}, "structure": {"cell": {"a": 3.765, "c": 14.209}, "sites": [["Cu", "1a", 0, 0, 0], ["Nb", "1a", 0, 0, 0.2159], ["Nb", "1b", "1/3", "2/3", 0.7017], ["Te", "1a", 0, 0, 0.5772], ["Te", "1a", 0, 0, 0.8259], ["Te", "1b", "1/3", "2/3", 0.0909], ["Te", "1b", "1/3", "2/3", 0.3417]], "relaxed_in": "r²SCAN+rVV10", "starting_structure": "a guess, made by putting other elements into a known structure and scaling its cell"}, "ground_state": {"method": "r²SCAN+rVV10", "program": "dft", "energy_above_hull_meV_per_atom": 49, "magnetic_order": "none"}, "notes_on_the_results": {"notes": ["By Löwdin's projections, Cu's d orbitals hold 9.80 electrons, and dxy + dx²−y² − (dxz + dyz)/2 − dz² is +0.05, with z along the axis of Vzz. These counts move charge from anions to cations, so they compare only between sites with like neighbours, and to about 0.03 electron. A positive imbalance makes Vzz more positive, but uneven p orbitals, which aren't counted, often outweigh it.", "At Nb1, Nb2, Te1, Te2, Te3 and Te4, a coarser mesh of k-points may change the gradient by up to a quarter, or by 0.04 × 10²¹ V/m² where it is small.", "The remaining notes are on the crystal's structure and ground state.", "Another structure of this formula, one from the Materials Project in space group Pm, lies 31 meV per atom below the crystal."]}, "run_times": {"this_property": ["r²SCAN+rVV10 single point with electric field gradients, 2 runs (7 atoms): 10 s (1,445 k-points) and 17 s (2,904 k-points) on 16 vCPUs (AMD EPYC).", "r²SCAN+rVV10 single point (7 atoms, 768 k-points): 61 s on 4 vCPUs (Intel Xeon).", "Together these used 11 vCPU-minutes."]}}